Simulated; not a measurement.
{"formula": "BaAlNbO5", "space_group": "C2/c", "property": "point defect", "of": {"defect": "O vacancy", "site": ["O", "8f", 0.204, 0.4281, 0.8987]}, "method": {"name": "DD-RSH-CAM supercell at one k-point, with the atoms held where r²SCAN left them after a search in PBEsol, and corrected for its size", "program": "VASP 6.6.1, with our DFT code for the band gap and the permittivities, and pydefect 0.10.1 for the correction", "known_error": "Seven anion vacancies' levels were 0.2 eV from measured ones on average."}, "notes": ["VASP then ran DD-RSH-CAM on four of the defect's structures and on the perfect cell, with the atoms held. Those are the states that were stable in r²SCAN or might become so, and the hybrid hasn't tested any other charge. The valence-band top is the perfect cell's highest level, moved by r²SCAN's step from its k-point to the true top, and the gap of 5.9 eV is DD-RSH-CAM's by our DFT code. DD-RSH-CAM's share of exact exchange falls from 100% at short range to 24% at long range, which is the inverse of the crystal's electronic permittivity, and is half way between at 0.4 Å. Where a band edge is made of d levels whose shell isn't full, DD-RSH-CAM's gap can be far too wide: by 1 to 3 eV in the monoxides from MnO to NiO (Liu et al., 2020, J. Phys.: Condens. Matter 32, 015502). In our tests it is 0.7 eV too wide in TiO₂, whose shell is empty, and in LiCoO₂, whose cobalt has no moment, it is 6.5 eV where HSE06 gives 4.2.", "Only the nearest neighbours are listed, so longer bonds may be left out.", "The remaining notes are on the crystal's structure and ground state.", "In a wide-gap oxide of Ti, V, Nb, Ta, Mo or W, the gap in r²SCAN is typically 0 to 15% below the measured edge of absorption, by our tests."], "caution": "Some of these results are doubtful; see the notes after them.", "structure": {"cell": {"a": 7.042, "b": 9.358, "c": 7.524, "beta": 114.39}, "sites": [["Ba", "4e", 0, 0.3321, 0.25], ["Al", "4e", 0, 0.6898, 0.25], ["Nb", "4a", 0, 0, 0], ["O", "4e", 0, 0.0556, 0.25], ["O", "8f", 0.0856, 0.1989, 0.605], ["O", "8f", 0.204, 0.4281, 0.8987]], "relaxed_in": "r²SCAN", "starting_structure": "a guess, made by putting other elements into a known structure and scaling its cell"}, "values": {"host_band_gap_eV": 5.88, "stable_charges": [2, 1, 0], "further_charges_may_be_stable": true, "transition_levels": [{"charges": "+2/+1", "above_valence_band_eV": 4.75, "below_conduction_band_eV": 1.12}, {"charges": "+1/0", "above_valence_band_eV": null, "below_conduction_band_eV": null}]}, "ground_state": {"method": "r²SCAN", "program": "our DFT code", "energy_above_hull_meV_per_atom": 56, "magnetic_order": "none"}, "notes_on_the_results": {"notes": ["Charges from +2 to 0 were calculated, in a supercell of 80 atoms whose images lie 10.6 Å apart. There, at one mean-value k-point, away from Γ, VASP relaxed ten defect structures with PBEsol, and then, with r²SCAN, the best at each charge that the defect held. A relaxation stops, often at its first step in the second functional, once it is predicted to gain under 4 meV more in the first or 8 meV in the second, and that gain is counted. One that runs out of steps may have up to 50 meV left. The size correction (after Kumagai and Oba) uses a static permittivity of 13 to 146 by axis. Of three sites it is on the one that is lowest at a charge of +2, by 0.89 and 1.41 eV in PBEsol. Its other charges were started only there, and on another site its levels may differ.", "As the Fermi level rises through the gap, the defect's charge goes from +2 to +1, then 0. (+2/+1) lies 4.75 eV above the valence-band top and 1.12 eV below the conduction-band bottom. (+1/0) isn't settled: at a charge of 0, a further electron may well be held like the one before it, but this method can't show by how much. It isn't known whether the defect can turn negative.", "Counting from the valence-band top, the study from r²SCAN's energies, in HSE06's gap of 4.5 eV, has (+2/+1) at 3.71 eV; (+1/0) not settled. That puts (+2/+1) 0.77 eV below HSE06's conduction-band bottom. That study's energy at a charge of +1 isn't plain r²SCAN's, whose self-interaction tends to spread a carrier. The trapped electron's energy is taken from its orbital, as calculated in the same structure without that carrier.", "At a charge of +2, one Al atom nearby moves 1.1 Å away from the site, and then has 4 O at 1.76 to 1.81 Å. At a charge of +1, with one unpaired electron and 85% of the atoms' spin on one Nb, one Al atom nearby moves 1.1 Å away from the site, and then has 4 O at 1.76 to 1.81 Å.", "With self-interaction taken out, the study in r²SCAN traps an electron 0.77 eV from the conduction-band bottom, at a charge of +1. Methods can differ by half an eV or more on such a carrier, even on one structure.", "These further numbers aren't settled. By DD-RSH-CAM's own states, at +2, +1 and 0, (+1/0) lies 0.54 eV inside the conduction band."]}, "run_times": {"this_property": ["Our DFT code, r²SCAN DFPT permittivity and Born charges with their ground state (16 atoms, 45 k-points, further k-points of its own for the field's response): 21 s on 16 vCPUs (Intel Xeon).", "Our DFT code, RPA@r²SCAN dielectric matrix at one q-point with its ground state (16 atoms, 3 k-points, 942 empty bands, 150 eV screening cutoff): 17 s on 16 vCPUs (Intel Xeon).", "Our DFT code, DD-RSH-CAM single point (16 atoms, 24 k-points): 48 s on 16 vCPUs (Intel Xeon).", "Our DFT code, DD-RSH-CAM's screened stand-in single point with band energies (16 atoms, 24 k-points, bands at 5 k-points): 70 s on 16 vCPUs (Intel Xeon).", "Our DFT code, r²SCAN single point (16 atoms, 45 k-points): 12 s on 4 vCPUs (Intel Xeon).", "Our DFT code, HSE06 single point with band energies (16 atoms, 24 k-points, bands at 5 k-points): 64 s on 16 vCPUs (Intel Xeon).", "Our DFT code, r²SCAN single point with band energies (16 atoms, 84 k-points, bands at 4 k-points): 24 s on 4 vCPUs (Intel Xeon).", "Our DFT code, r²SCAN DFPT Γ-point phonons, permittivity and Born charges with their ground state (16 atoms, 45 k-points, further k-points of its own for the field's response): 67 s on 16 vCPUs (Intel Xeon).", "Our DFT code, r²SCAN DFPT Γ-point phonons with their ground state (16 atoms, 160 k-points): 63 s on 16 vCPUs (Intel Xeon).", "pydefect, finite-size charge corrections, 14 runs: 2 to 9 s each on 4 vCPUs, summing to 48 s.", "Its runs, timed or not, include those on the perfect crystal, and the semilocal search for the defect's structures."]}}